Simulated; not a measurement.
{"formula": "BaAg2Hg2O4", "space_group": "P4/nbm", "property": "dielectric response", "method": {"name": "r²SCAN perturbation theory, at 0 K", "program": "dft", "known_error": "In our tests against measurements, in r²SCAN, electronic permittivities over 5, in transition metals' compounds, were typically 16% too high (12 crystals), and static ones under 20 in those compounds were 13% off (10, mostly measured at room temperature)."}, "notes": ["In our tests on crystals that have gaps under 1.5 eV and no Pb or Bi, the electronic permittivity was up to 40% off.", "The indices and the reflectance, at normal incidence, hold well below the gap and above the vibrations, and the polarisability is by Clausius and Mossotti's relation. A single permittivity is a mean over directions, and the single index and the reflectance follow from the mean electronic permittivity. The principal indices are listed lowest first, and the birefringence is their spread.", "Tensors have x along a and y in the plane of a and b, and a Born tensor is that of the atom at its site's listed position, with a row for each direction of the field.", "The listed frequencies are harmonic, at Γ and transverse, with each degenerate set given once. Stability away from Γ wasn't calculated.", "The values leave out spin–orbit coupling.", "The remaining notes are on the crystal's structure and ground state.", "r²SCAN puts Cu's and Ag's filled d levels too high, so such a compound's gap is typically 0.8 to 1.5 eV too narrow, and can close."], "caution": "Some of these results are doubtful; see the notes after them.", "structure": {"origin_choice": 2, "cell": {"a": 6.821, "c": 7.091}, "sites": [["Ag", "4e", 0, 0, 0], ["Ba", "2b", 0.25, 0.25, 0.5], ["Hg", "4h", 0.75, 0.25, 0.2795], ["O", "8m", 0.0419, 0.9581, 0.2887]], "relaxed_in": "r²SCAN", "starting_structure": "a measured one from the Crystallography Open Database"}, "values": {"static_permittivity": 9.93, "electronic_permittivity": 5.48, "ionic_permittivity": 4.45, "refractive_index": 2.34, "principal_refractive_indices": [2.229, 2.395, 2.395], "birefringence": 0.166, "reflectance_below_the_gap": 0.161, "electronic_polarisability_Å3_per_formula_unit": 23.6, "static_permittivity_tensor": [[10.6, 0, 0], [0, 10.6, 0], [0, 0, 8.59]], "electronic_permittivity_tensor": [[5.74, 0, 0], [0, 5.74, 0], [0, 0, 4.97]], "born_charges_e": [{"site": "Ag", "mean": 0.67, "tensor": [[0.3, -0.04, 0.48], [-0.04, 0.3, -0.48], [0.14, -0.14, 1.43]]}, {"site": "Ba", "mean": 2.95, "tensor": [[2.94, 0, 0], [0, 2.94, 0], [0, 0, 2.96]]}, {"site": "Hg", "mean": 1.72, "tensor": [[2.25, 0.66, 0], [0.66, 2.25, 0], [0, 0, 0.66]]}, {"site": "O", "mean": -1.93, "tensor": [[-2.01, 0.63, -0.14], [0.63, -2.01, 0.14], [-0.07, 0.07, -1.78]]}], "infrared_active_frequencies_cm-1": [47, 57, 78, 83, 90, 92, 113, 128, 240, 441, 451, 515, 575], "permittivity_that_each_adds": [0.06, 0.22, 0.06, 0.83, 0.25, 0.16, 0.43, 0.53, 1.0, 0.0, 0.32, 0.05, 0.53], "other_optical_frequencies_cm-1": [43, 45, 53, 57, 62, 65, 74, 87, 88, 113, 122, 123, 174, 181, 224, 274, 398, 414, 453, 453, 504, 548, 565, 570], "highest_polar_longitudinal_frequency_cm-1": 615}, "ground_state": {"method": "r²SCAN", "program": "dft", "energy_above_hull_meV_per_atom": 0, "magnetic_order": "none"}, "notes_on_the_results": {"notes": ["The k-mesh may be coarse for the vibrations. It wasn't refined further, since a small error in their forces would change the static permittivity by under 4%.", "Of the 4.45 that the ions add to the mean permittivity, 1.00 comes from the vibration at 240 cm⁻¹ (kinetic energy 95% O), 0.83 from that at 83 cm⁻¹ (50% Ag, 33% Ba and 14% Hg) and 0.53 from that at 128 cm⁻¹ (56% Ag, 19% Ba, 13% Hg and 11% O). The lowest vibration that adds 0.1 or more is at 57 cm⁻¹ (73% Ag and 19% Hg), and adds 0.22. The polar vibrations' mean frequency, weighted by what each adds and taken over inverse squares, is 115 cm⁻¹. That leaves out those under 57 cm⁻¹, which together add only 0.06.", "The lowest optical vibration's kinetic energy is 99% Ag, and the highest one's 88% O and 12% Hg.", "The structure's symmetry forbids piezoelectricity."]}, "run_times": {"this_property": ["r²SCAN DFPT Γ-point phonons, permittivity and Born charges with their ground state (18 atoms, 48 k-points, further k-points of its own for the field's response): 72 s on 16 vCPUs (Intel Xeon)."]}}